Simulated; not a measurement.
{"formula": "Zr2RuAg", "space_group": "P4/mmm", "property": "orbital make-up of the electronic states", "method": {"name": "r²SCAN, with Löwdin's projections of the states", "program": "our DFT code", "known_error": "In our tests on 61 crystals, our DFT code and VASP agreed within 0.05 eV on a centre and 1 point on a share nine times in ten, but another choice of orbitals often changes a share by 10 to 60% of itself, and typically moves a centre by 0.1 eV, or by 0.3 for an early metal's d and 0.7 for a metal's p."}, "notes": ["Our DFT code projects the states on free atoms' orbitals, made orthogonal by Löwdin's method, and our own script averages over energy, so counts and shares are approximate.", "A shell's centre is the mean energy of the middle 80% of its filled states, over all its element's atoms, and its marks are the means around their 10% and 90% points. Its count includes its share of the bonds, so a formally empty shell has one too.", "Energies are from the Fermi level, and states are counted down to −12 eV, or −17 for Zr 4d. A shell may have gaps between its marks, so its centre is a mean and needn't be a level. Weight in a distant band can pull a mark far out, and the centre too.", "Densities of states are of both spins, and are converged to about 5%, except beside narrow peaks and in dips. Those at the Fermi level are averaged over about 0.1 eV, so beside a steep edge they take in its tail.", "The rest of the states lies in shells that aren't named, such as most elements' outer s, or in no orbital, as between the atoms. Most metals' empty p shells aren't projected on, so their neighbours' counts and shares take in part of that weight."], "values": {"filled_shells": {"Zr 4d": {"electrons_per_atom": 3.0, "centre_eV": -2.34, "lower_mark_eV": -4.9, "upper_mark_eV": -0.3}, "Ru 4d": {"electrons_per_atom": 7.4, "centre_eV": -2.86, "lower_mark_eV": -4.1, "upper_mark_eV": -1.6}, "Ag 4d": {"electrons_per_atom": 9.7, "centre_eV": -5.38, "lower_mark_eV": -5.9, "upper_mark_eV": -4.3}}, "states_at_the_fermi_level_per_eV_per_atom": 0.85, "mean_states_per_eV_per_atom_in_ranges_from_the_fermi_level": {"−1.5 to 0 eV": 0.55, "−0.3 to 0 eV": 0.89, "0 to 0.3 eV": 0.81, "0 to 1.5 eV": 0.98}, "shares_at_the_fermi_level_percent": {"Zr 4d": 68, "Ru 4d": 12, "Ag 4d": 3, "the rest": 17}, "states_at_the_fermi_level_per_eV_per_atom_of_its_element": {"Zr 4d": 1.14, "Ru 4d": 0.41, "Ag 4d": 0.098}}, "structure": {"cell": {"a": 3.226, "c": 7.215}, "sites": [["Zr", "2g", 0, 0, 0.2278], ["Ru", "1c", 0.5, 0.5, 0], ["Ag", "1d", 0.5, 0.5, 0.5]], "relaxed_in": "r²SCAN", "starting_structure": "a calculated one from the Alexandria database"}, "ground_state": {"method": "r²SCAN", "program": "our DFT code", "energy_above_hull_meV_per_atom": 100, "magnetic_order": "none"}, "notes_on_the_results": {"notes": ["Within 1.5 eV of the Fermi level the density of states, per eV and atom and averaged over about 0.1 eV, is highest (1.22) at the upper end of that range. Within 1.5 eV of the Fermi level it is lowest (0.26) at −1.10 eV."]}, "run_times": {"this_property": ["Our DFT code, r²SCAN single point with density of states (4 atoms, 605 k-points, 3,600-point k-mesh for the density of states): 12 s on 4 vCPUs (AMD EPYC)."]}}